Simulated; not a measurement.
{"material": "amorphous Mg₀.₇Si₀.₃O₀.₉₅N₀.₂₄ on GaN", "family": "amorphous insulators on GaN and silicon carbide", "design": {"channel": "GaN", "host": "Mg", "guest": "Si", "share": 0.3, "nitrogen": 0.2}, "what": "one periodic stack of amorphous Mg₀.₇Si₀.₃O₀.₉₅N₀.₂₄ and GaN(0001), with two interfaces", "formula": "Ga120Mg44H18N136O67Si19", "method": "Quenched from the melt with the learned potential PET-MAD, and partly relaxed in r²SCAN with the channel's inner planes held. The barriers use this stack's line-up, HSE06 edges for the channel, and dielectric-dependent PBE0 edges for the vibrating glass. The channel is two mirrored halves, whose backs are capped with hydrogen and face each other across a gap.", "check_against_measurements": {"summary": "Barriers for holes were compared with 18 photoemission values from three groups, mostly of simple oxides on GaN. A change of insulator within one group's values was 0.63 eV off, against 1.03 eV for predicting no change, but among the metal oxides alone it was hardly better than predicting no change. Barriers for electrons failed the same check (1.6 eV off, no better than no change), and oxynitrides, the interface's own dipole and the other properties are unchecked.", "properties": {"barrier for holes": {"bar": "missed, with an error in a change of 0.63 eV, where 0.5 was allowed and predicting no change gives 1.03", "least_change_taken_as_resolved": "0.65 eV"}}, "failed": {"barrier for electrons": "an error in a change of 1.63 eV, against a bar of 0.50 and 1.60 for predicting no change"}}, "known_limit": "Against 12 measured cases on GaN and SiC, ten of this method's conduction edges were within about 0.8 eV, as often high as low. MgO's was about 3 eV too low, and that of an oxide of Al and Ti 1.5 eV too high. So a change in the barrier for electrons between insulators was no better than predicting none.", "caveats": ["By our own rule, a cell is partly crystallised if its cations' strongest Bragg peak is over half a perfect crystal's. Glassy ones have 0.15 to 0.4 of it, and some lie between.", "The hybrid's gaps of these glasses can miss those of real films by about 2 eV either way. Silica's is 9.9 eV against a measured 8.9 (Afanas'ev and Stesmans, 2000), and MgO's barriers on GaN are 2.3 eV for holes and 0.1 for electrons, against a measured 1.2 and 2.8 (Supardan and colleagues, 2019)."], "why_null": "On GaN, this method put the conduction edge about 3 eV too low for MgO, and 1.5 eV too high for an oxide of Al and Ti, so it gives no barrier for electrons for insulators like those.", "against_photoemission": "This very pair wasn't compared. In the check's MgO on GaN, the insulator's conduction edge over the channel's valence edge is 2.91 eV below one group's measured value, and the barrier for holes is 1.12 eV above one group's measured value. Nitrogen moves the valence edge, and this design may miss by another amount.", "quench_ps": 14.1, "partly_crystallised": false, "strongest_bragg_peak_of_the_cations": 0.191, "barriers_ev": {"electrons": null, "holes": 0.738}, "r2scan_gap_at_one_k_point_ev": 0.468, "largest_force_left_ev_angstrom": 0.071, "structure_from_learned_potential": {"lattice_angstrom": [[9.567, 5.524, 0.0], [-9.567, 5.524, 0.0], [0.0, 0.0, 46.727]], "sites_fractional": [["Ga", 0.9972, 0.4955, 0.5969], ["Ga", 0.1621, 0.8317, 0.6033], ["Ga", 0.0022, 0.9984, 0.5985], ["Ga", 0.1648, 0.334, 0.6011], ["Ga", 0.3322, 0.6733, 0.6008], ["Ga", 0.3345, 0.169, 0.6001], ["Ga", 0.4978, 0.4983, 0.5996], ["Ga", 0.6629, 0.8303, 0.5985], ["Ga", 0.5044, 0.0061, 0.6012], ["Ga", 0.6731, 0.3385, 0.5994], ["Ga", 0.8344, 0.6707, 0.5985], ["Ga", 0.8318, 0.1614, 0.5985], ["N", 0.1634, 0.6674, 0.5867], ["N", 0.332, 0.999, 0.5885], ["N", 0.1673, 0.1695, 0.5869], ["N", 0.3304, 0.502, 0.588], ["N", 0.4994, 0.8365, 0.5862], ["N", 0.5034, 0.3343, 0.5865], ["N", 0.6634, 0.6644, 0.5865], ["N", 0.8332, 0.9949, 0.5858], ["N", 0.67, 0.1704, 0.5861], ["N", 0.8349, 0.505, 0.5855], ["N", 0.0028, 0.8343, 0.5855], ["N", 0.9985, 0.3276, 0.5859], ["Ga", 0.1669, 0.668, 0.5449], ["Ga", 0.3328, 0.9991, 0.5458], ["Ga", 0.167, 0.1674, 0.5448], ["Ga", 0.3325, 0.5005, 0.5453], ["Ga", 0.4995, 0.8338, 0.5447], ["Ga", 0.5006, 0.3333, 0.5447], ["Ga", 0.6662, 0.6663, 0.5444], ["Ga", 0.8334, 0.9991, 0.5442], ["Ga", 0.6666, 0.1668, 0.5445], ["Ga", 0.8332, 0.5006, 0.544], ["Ga", 0.0014, 0.8335, 0.5443], ["Ga", 0.0001, 0.332, 0.5442], ["N", 0.0, 0.5, 0.5312], ["N", 0.1667, 0.8333, 0.5312], ["N", 0.0, 0.0, 0.5312], ["N", 0.1667, 0.3333, 0.5312], ["N", 0.3333, 0.6667, 0.5312], ["N", 0.3333, 0.1667, 0.5312], ["N", 0.5, 0.5, 0.5312], ["N", 0.6667, 0.8333, 0.5312], ["N", 0.5, 0.0, 0.5312], ["N", 0.6667, 0.3333, 0.5312], ["N", 0.8333, 0.6667, 0.5312], ["N", 0.8333, 0.1667, 0.5312], ["Ga", 0.0, 0.5, 0.4893], ["Ga", 0.1667, 0.8333, 0.4893], ["Ga", 0.0, 0.0, 0.4893], ["Ga", 0.1667, 0.3333, 0.4893], ["Ga", 0.3333, 0.6667, 0.4893], ["Ga", 0.3333, 0.1667, 0.4893], ["Ga", 0.5, 0.5, 0.4893], ["Ga", 0.6667, 0.8333, 0.4893], ["Ga", 0.5, 0.0, 0.4893], ["Ga", 0.6667, 0.3333, 0.4893], ["Ga", 0.8333, 0.6667, 0.4893], ["Ga", 0.8333, 0.1667, 0.4893], ["N", 0.1667, 0.6667, 0.4756], ["N", 0.3333, 1.0, 0.4756], ["N", 0.1667, 0.1667, 0.4756], ["N", 0.3333, 0.5, 0.4756], ["N", 0.5, 0.8333, 0.4756], ["N", 0.5, 0.3333, 0.4756], ["N", 0.6667, 0.6667, 0.4756], ["N", 0.8333, 1.0, 0.4756], ["N", 0.6667, 0.1667, 0.4756], ["N", 0.8333, 0.5, 0.4756], ["N", 0.0, 0.8333, 0.4756], ["N", 1.0, 0.3333, 0.4756], ["Ga", 0.1667, 0.6667, 0.4337], ["Ga", 0.3333, 1.0, 0.4337], ["Ga", 0.1667, 0.1667, 0.4337], ["Ga", 0.3333, 0.5, 0.4337], ["Ga", 0.5, 0.8333, 0.4337], ["Ga", 0.5, 0.3333, 0.4337], ["Ga", 0.6667, 0.6667, 0.4337], ["Ga", 0.8333, 1.0, 0.4337], ["Ga", 0.6667, 0.1667, 0.4337], ["Ga", 0.8333, 0.5, 0.4337], ["Ga", 0.0, 0.8333, 0.4337], ["Ga", 1.0, 0.3333, 0.4337], ["N", 0.0, 0.5, 0.42], ["N", 0.1667, 0.8333, 0.42], ["N", 0.0, 0.0, 0.42], ["N", 0.1667, 0.3333, 0.42], ["N", 0.3333, 0.6667, 0.42], ["N", 0.3333, 0.1667, 0.42], ["N", 0.5, 0.5, 0.42], ["N", 0.6667, 0.8333, 0.42], ["N", 0.5, 0.0, 0.42], ["N", 0.6667, 0.3333, 0.42], ["N", 0.8333, 0.6667, 0.42], ["N", 0.8333, 0.1667, 0.42], ["Ga", 0.0, 0.5, 0.3781], ["Ga", 0.1667, 0.8333, 0.3781], ["Ga", 0.0, 0.0, 0.3781], ["Ga", 0.1667, 0.3333, 0.3781], ["Ga", 0.3333, 0.6667, 0.3781], ["Ga", 0.3333, 0.1667, 0.3781], ["Ga", 0.5, 0.5, 0.3781], ["Ga", 0.6667, 0.8333, 0.3781], ["Ga", 0.5, 0.0, 0.3781], ["Ga", 0.6667, 0.3333, 0.3781], ["Ga", 0.8333, 0.6667, 0.3781], ["Ga", 0.8333, 0.1667, 0.3781], ["N", 0.1667, 0.6667, 0.3644], ["N", 0.3333, 1.0, 0.3644], ["N", 0.1667, 0.1667, 0.3644], ["N", 0.3333, 0.5, 0.3644], ["N", 0.5, 0.8333, 0.3644], ["N", 0.5, 0.3333, 0.3644], ["N", 0.6667, 0.6667, 0.3644], ["N", 0.8333, 1.0, 0.3644], ["N", 0.6667, 0.1667, 0.3644], ["N", 0.8333, 0.5, 0.3644], ["N", 0.0, 0.8333, 0.3644], ["N", 1.0, 0.3333, 0.3644], ["H", 0.3333, 1.0, 0.3426], ["H", 0.1667, 0.1667, 0.3426], ["H", 0.3333, 0.5, 0.3426], ["H", 0.5, 0.8333, 0.3426], ["H", 0.6667, 0.6667, 0.3426], ["H", 0.6667, 0.1667, 0.3426], ["H", 0.8333, 0.5, 0.3426], ["H", 0.0, 0.8333, 0.3426], ["H", 1.0, 0.3333, 0.3426], ["Ga", 0.9992, 0.499, 0.9994], ["Ga", 0.1711, 0.8334, 0.0014], ["Ga", 0.0027, 0.9953, 0.997], ["Ga", 0.1687, 0.3309, 0.001], ["Ga", 0.337, 0.6686, 0.0009], ["Ga", 0.3376, 0.1681, 0.9999], ["Ga", 0.506, 0.5077, 0.0007], ["Ga", 0.6713, 0.8408, 0.9966], ["Ga", 0.4984, 0.9956, 0.002], ["Ga", 0.6668, 0.3333, 0.9985], ["Ga", 0.8336, 0.6622, 0.9971], ["Ga", 0.8367, 0.167, 0.0015], ["N", 0.167, 0.6638, 0.0133], ["N", 0.3348, 0.0007, 0.0143], ["N", 0.1685, 0.1644, 0.0136], ["N", 0.3347, 0.5013, 0.0135], ["N", 0.502, 0.8323, 0.0143], ["N", 0.5035, 0.3371, 0.0136], ["N", 0.6738, 0.6731, 0.013], ["N", 0.8396, 0.0017, 0.0137], ["N", 0.6654, 0.1653, 0.0131], ["N", 0.8337, 0.4976, 0.0135], ["N", 0.0011, 0.828, 0.0127], ["N", 0.0037, 0.3364, 0.0137], ["Ga", 0.1663, 0.6658, 0.0556], ["Ga", 0.3334, 0.0005, 0.056], ["Ga", 0.1661, 0.1653, 0.0552], ["Ga", 0.3337, 0.5001, 0.0557], ["Ga", 0.5014, 0.8331, 0.0558], ["Ga", 0.5008, 0.3339, 0.0553], ["Ga", 0.6687, 0.6686, 0.0547], ["Ga", 0.8342, 0.9992, 0.055], ["Ga", 0.6667, 0.1672, 0.0554], ["Ga", 0.8332, 0.5003, 0.0551], ["Ga", 0.9991, 0.8326, 0.0548], ["Ga", 0.0006, 0.334, 0.0557], ["N", 0.0, 0.5, 0.0693], ["N", 0.1667, 0.8333, 0.0693], ["N", 0.0, 0.0, 0.0693], ["N", 0.1667, 0.3333, 0.0693], ["N", 0.3333, 0.6667, 0.0693], ["N", 0.3333, 0.1667, 0.0693], ["N", 0.5, 0.5, 0.0693], ["N", 0.6667, 0.8333, 0.0693], ["N", 0.5, 0.0, 0.0693], ["N", 0.6667, 0.3333, 0.0693], ["N", 0.8333, 0.6667, 0.0693], ["N", 0.8333, 0.1667, 0.0693], ["Ga", 0.0, 0.5, 0.1112], ["Ga", 0.1667, 0.8333, 0.1112], ["Ga", 0.0, 0.0, 0.1112], ["Ga", 0.1667, 0.3333, 0.1112], ["Ga", 0.3333, 0.6667, 0.1112], ["Ga", 0.3333, 0.1667, 0.1112], ["Ga", 0.5, 0.5, 0.1112], ["Ga", 0.6667, 0.8333, 0.1112], ["Ga", 0.5, 0.0, 0.1112], ["Ga", 0.6667, 0.3333, 0.1112], ["Ga", 0.8333, 0.6667, 0.1112], ["Ga", 0.8333, 0.1667, 0.1112], ["N", 0.1667, 0.6667, 0.1249], ["N", 0.3333, 1.0, 0.1249], ["N", 0.1667, 0.1667, 0.1249], ["N", 0.3333, 0.5, 0.1249], ["N", 0.5, 0.8333, 0.1249], ["N", 0.5, 0.3333, 0.1249], ["N", 0.6667, 0.6667, 0.1249], ["N", 0.8333, 1.0, 0.1249], ["N", 0.6667, 0.1667, 0.1249], ["N", 0.8333, 0.5, 0.1249], ["N", 0.0, 0.8333, 0.1249], ["N", 1.0, 0.3333, 0.1249], ["Ga", 0.1667, 0.6667, 0.1667], ["Ga", 0.3333, 1.0, 0.1667], ["Ga", 0.1667, 0.1667, 0.1667], ["Ga", 0.3333, 0.5, 0.1667], ["Ga", 0.5, 0.8333, 0.1667], ["Ga", 0.5, 0.3333, 0.1667], ["Ga", 0.6667, 0.6667, 0.1667], ["Ga", 0.8333, 1.0, 0.1667], ["Ga", 0.6667, 0.1667, 0.1667], ["Ga", 0.8333, 0.5, 0.1667], ["Ga", 0.0, 0.8333, 0.1667], ["Ga", 1.0, 0.3333, 0.1667], ["N", 0.0, 0.5, 0.1804], ["N", 0.1667, 0.8333, 0.1804], ["N", 0.0, 0.0, 0.1804], ["N", 0.1667, 0.3333, 0.1804], ["N", 0.3333, 0.6667, 0.1804], ["N", 0.3333, 0.1667, 0.1804], ["N", 0.5, 0.5, 0.1804], ["N", 0.6667, 0.8333, 0.1804], ["N", 0.5, 0.0, 0.1804], ["N", 0.6667, 0.3333, 0.1804], ["N", 0.8333, 0.6667, 0.1804], ["N", 0.8333, 0.1667, 0.1804], ["Ga", 0.0, 0.5, 0.2223], ["Ga", 0.1667, 0.8333, 0.2223], ["Ga", 0.0, 0.0, 0.2223], ["Ga", 0.1667, 0.3333, 0.2223], ["Ga", 0.3333, 0.6667, 0.2223], ["Ga", 0.3333, 0.1667, 0.2223], ["Ga", 0.5, 0.5, 0.2223], ["Ga", 0.6667, 0.8333, 0.2223], ["Ga", 0.5, 0.0, 0.2223], ["Ga", 0.6667, 0.3333, 0.2223], ["Ga", 0.8333, 0.6667, 0.2223], ["Ga", 0.8333, 0.1667, 0.2223], ["N", 0.1667, 0.6667, 0.236], ["N", 0.3333, 1.0, 0.236], ["N", 0.1667, 0.1667, 0.236], ["N", 0.3333, 0.5, 0.236], ["N", 0.5, 0.8333, 0.236], ["N", 0.5, 0.3333, 0.236], ["N", 0.6667, 0.6667, 0.236], ["N", 0.8333, 1.0, 0.236], ["N", 0.6667, 0.1667, 0.236], ["N", 0.8333, 0.5, 0.236], ["N", 0.0, 0.8333, 0.236], ["N", 1.0, 0.3333, 0.236], ["H", 0.3333, 1.0, 0.2579], ["H", 0.1667, 0.1667, 0.2579], ["H", 0.3333, 0.5, 0.2579], ["H", 0.5, 0.8333, 0.2579], ["H", 0.6667, 0.6667, 0.2579], ["H", 0.6667, 0.1667, 0.2579], ["H", 0.8333, 0.5, 0.2579], ["H", 0.0, 0.8333, 0.2579], ["H", 1.0, 0.3333, 0.2579], ["N", 0.389, 0.3471, 0.8407], ["Mg", 0.5997, 0.2018, 0.6696], ["O", 0.9208, 0.0377, 0.7335], ["Mg", 0.7326, 0.3595, 0.8766], ["O", 0.1809, 0.0082, 0.7363], ["N", 0.1521, 0.2878, 0.8713], ["Mg", 0.3297, 0.4981, 0.9424], ["Mg", 0.4308, 0.8911, 0.7669], ["Si", 0.2023, 0.4538, 0.8811], ["O", 0.0594, 0.245, 0.6932], ["O", 0.5051, 0.5227, 0.9611], ["O", 0.1442, 0.3593, 0.8164], ["O", 0.4041, 0.5169, 0.7934], ["Si", 0.1058, 0.8655, 0.8806], ["N", 0.5865, 0.0254, 0.8045], ["N", 0.5363, 0.0228, 0.6414], ["N", 0.2275, 0.2671, 0.7618], ["O", 0.3707, 0.1009, 0.817], ["O", 0.539, 0.0892, 0.7054], ["Mg", 0.424, 0.6647, 0.6714], ["Si", 0.8065, 0.1242, 0.8884], ["Si", 0.8225, 0.4813, 0.9463], ["O", 0.6102, 0.7872, 0.8192], ["O", 0.1252, 0.5418, 0.8671], ["Si", 0.6625, 0.9858, 0.6508], ["O", 0.1395, 0.8816, 0.7855], ["O", 0.7081, 0.4455, 0.7273], ["O", 0.0197, 0.4817, 0.7301], ["O", 0.6571, 0.06, 0.907], ["O", 0.4895, 0.4901, 0.6394], ["Mg", 0.5136, 0.5388, 0.8873], ["O", 0.6789, 0.9746, 0.6851], ["Mg", 0.9198, 0.2886, 0.7135], ["Mg", 0.6556, 0.8159, 0.8655], ["N", 0.6716, 0.3351, 0.9569], ["N", 0.1373, 0.8208, 0.6451], ["Mg", 0.9848, 0.675, 0.7919], ["O", 0.0699, 0.7586, 0.907], ["O", 0.9835, 0.7381, 0.7413], ["N", 0.6769, 0.8577, 0.9574], ["O", 0.8108, 0.4893, 0.7824], ["O", 0.1974, 0.8284, 0.9604], ["O", 0.8161, 0.1066, 0.6379], ["Mg", 0.1695, 0.9514, 0.8266], ["O", 0.4773, 0.9749, 0.9606], ["O", 0.8384, 0.7153, 0.809], ["Si", 0.5214, 0.1308, 0.8], ["Mg", 0.9321, 0.406, 0.769], ["Mg", 0.3263, 0.2286, 0.8871], ["Si", 0.3531, 0.4384, 0.7627], ["Mg", 0.6576, 0.1452, 0.9472], ["N", 0.6001, 0.2971, 0.8139], ["Si", 0.3371, 0.8312, 0.9483], ["O", 0.7319, 0.7422, 0.755], ["O", 0.8164, 0.2425, 0.8664], ["Mg", 0.3105, 0.7387, 0.8704], ["O", 0.533, 0.3328, 0.6788], ["Mg", 0.0218, 0.8171, 0.9441], ["O", 0.3491, 0.1815, 0.9607], ["Mg", 0.6952, 0.5495, 0.7616], ["Mg", 0.5612, 0.4663, 0.7083], ["O", 0.4982, 0.4736, 0.7464], ["Si", 0.5457, 0.9444, 0.7083], ["Mg", 0.6344, 0.2371, 0.7359], ["N", 0.0138, 0.9877, 0.9569], ["N", 0.5072, 0.2166, 0.8723], ["Mg", 0.4996, 0.5664, 0.8287], ["Si", 0.4251, 0.3426, 0.6576], ["N", 0.8379, 0.5164, 0.8426], ["Mg", 0.9046, 0.5601, 0.7178], ["Si", 0.2133, 0.2885, 0.838], ["Si", 0.143, 0.8581, 0.7503], ["O", 0.9718, 0.4835, 0.9576], ["Si", 0.5128, 0.8654, 0.8224], ["O", 0.3226, 0.3603, 0.6814], ["Mg", 0.1149, 0.1505, 0.7277], ["O", 0.8162, 0.0142, 0.8651], ["Mg", 0.7737, 0.8374, 0.7939], ["Mg", 0.5648, 0.8511, 0.9238], ["Si", 0.9923, 0.8358, 0.6535], ["N", 0.5739, 0.8958, 0.7399], ["O", 0.1587, 0.0311, 0.8905], ["Mg", 0.023, 0.4496, 0.8319], ["Si", 0.8325, 0.6731, 0.8434], ["O", 0.9858, 0.4593, 0.6359], ["Mg", 0.0152, 0.0574, 0.8689], ["O", 0.319, 0.5573, 0.7479], ["O", 0.9185, 0.8343, 0.6843], ["Mg", 0.0078, 0.326, 0.9417], ["N", 0.5033, 0.8768, 0.8577], ["Mg", 0.7848, 0.1213, 0.8254], ["O", 0.6456, 0.8328, 0.6395], ["Mg", 0.2159, 0.6206, 0.7253], ["Si", 0.8555, 0.4218, 0.6582], ["Mg", 0.5531, 0.7001, 0.7369], ["O", 0.8388, 0.1788, 0.962], ["O", 0.4768, 0.1262, 0.766], ["O", 0.5703, 0.6454, 0.6943], ["O", 0.4016, 0.3846, 0.9133], ["Mg", 0.7723, 0.0436, 0.756], ["O", 0.2134, 0.5264, 0.6825], ["Si", 0.7739, 0.4089, 0.8138], ["Mg", 0.0603, 0.1784, 0.7915], ["O", 0.3381, 0.6882, 0.9596], ["Mg", 0.1237, 0.6241, 0.6572], ["O", 0.251, 0.8027, 0.7436], ["O", 0.0771, 0.5599, 0.795], ["O", 0.0114, 0.9854, 0.6388], ["O", 0.8453, 0.7123, 0.6373], ["Mg", 0.4987, 0.3516, 0.9461], ["N", 0.9711, 0.8255, 0.8571], ["O", 0.135, 0.3118, 0.6416], ["O", 0.714, 0.3624, 0.6384], ["O", 0.8527, 0.3154, 0.81], ["O", 0.8095, 0.2933, 0.6803], ["O", 0.8015, 0.2303, 0.7472], ["O", 0.3193, 0.7002, 0.6393], ["Mg", 0.3468, 0.8857, 0.6579], ["O", 0.9279, 0.159, 0.9117], ["O", 0.3702, 0.836, 0.9138], ["O", 0.2348, 0.8742, 0.8611], ["O", 0.1692, 0.4759, 0.9146], ["N", 0.8343, 0.6386, 0.9554], ["Mg", 0.8887, 0.8511, 0.728], ["O", 0.3627, 0.5658, 0.8694], ["O", 0.3478, 0.2027, 0.6387], ["O", 0.8608, 0.0462, 0.7945], ["Mg", 0.8591, 0.0213, 0.9464], ["Mg", 0.7184, 0.7311, 0.666], ["O", 0.1703, 0.331, 0.9608], ["O", 0.8399, 0.4609, 0.9112], ["Mg", 0.2598, 0.5782, 0.7925], ["Mg", 0.4811, 0.0191, 0.8809], ["O", 0.6101, 0.7216, 0.9045], ["Mg", 0.1795, 0.1641, 0.9476], ["Si", 0.1841, 0.3716, 0.6745], ["O", 0.9308, 0.5666, 0.6763], ["Mg", 0.6778, 0.6881, 0.9437], ["Si", 0.4692, 0.2513, 0.8395], ["O", 0.1289, 0.1198, 0.8274], ["O", 0.6705, 0.6308, 0.855], ["Mg", 0.3, 0.1322, 0.7686], ["Mg", 0.9773, 0.1219, 0.6585], ["O", 0.3738, 0.7725, 0.8024], ["Mg", 0.0437, 0.5695, 0.9051], ["O", 0.4043, 0.8155, 0.6917]]}, "structure_after_r2scan": {"lattice_angstrom": [[9.567, 5.524, 0.0], [-9.567, 5.524, 0.0], [0.0, 0.0, 46.727]], "sites_fractional": [["Ga", 0.9977, 0.4957, 0.5973], ["Ga", 0.1621, 0.8318, 0.6038], ["Ga", 0.0024, 0.9986, 0.5992], ["Ga", 0.1648, 0.3338, 0.6015], ["Ga", 0.3329, 0.6738, 0.6013], ["Ga", 0.3348, 0.1694, 0.6004], ["Ga", 0.4983, 0.498, 0.5999], ["Ga", 0.6634, 0.8308, 0.5989], ["Ga", 0.5051, 0.0067, 0.6017], ["Ga", 0.6737, 0.3391, 0.5998], ["Ga", 0.8345, 0.6709, 0.5989], ["Ga", 0.8323, 0.1619, 0.5991], ["N", 0.1639, 0.6676, 0.5869], ["N", 0.3325, 0.9994, 0.5887], ["N", 0.1674, 0.1694, 0.5871], ["N", 0.3309, 0.502, 0.5882], ["N", 0.5003, 0.8369, 0.5863], ["N", 0.5039, 0.3343, 0.5866], ["N", 0.6638, 0.6649, 0.5866], ["N", 0.8337, 0.9956, 0.586], ["N", 0.6711, 0.1713, 0.5863], ["N", 0.8355, 0.5055, 0.5857], ["N", 0.0031, 0.8348, 0.5858], ["N", 0.9988, 0.3278, 0.5861], ["Ga", 0.167, 0.6682, 0.5452], ["Ga", 0.3329, 0.9991, 0.546], ["Ga", 0.1669, 0.1674, 0.5451], ["Ga", 0.3325, 0.5005, 0.5455], ["Ga", 0.4996, 0.834, 0.5449], ["Ga", 0.5007, 0.3333, 0.5449], ["Ga", 0.6662, 0.6664, 0.5446], ["Ga", 0.8336, 0.9992, 0.5444], ["Ga", 0.6668, 0.167, 0.5447], ["Ga", 0.8332, 0.5007, 0.5442], ["Ga", 0.0015, 0.8336, 0.5446], ["Ga", 0.0001, 0.3319, 0.5444], ["N", 0.0, 0.5, 0.5312], ["N", 0.1667, 0.8333, 0.5312], ["N", 0.0, 0.0, 0.5312], ["N", 0.1667, 0.3333, 0.5312], ["N", 0.3333, 0.6667, 0.5312], ["N", 0.3333, 0.1667, 0.5312], ["N", 0.5, 0.5, 0.5312], ["N", 0.6667, 0.8333, 0.5312], ["N", 0.5, 0.0, 0.5312], ["N", 0.6667, 0.3333, 0.5312], ["N", 0.8333, 0.6667, 0.5312], ["N", 0.8333, 0.1667, 0.5312], ["Ga", 0.0, 0.5, 0.4893], ["Ga", 0.1667, 0.8333, 0.4893], ["Ga", 0.0, 0.0, 0.4893], ["Ga", 0.1667, 0.3333, 0.4893], ["Ga", 0.3333, 0.6667, 0.4893], ["Ga", 0.3333, 0.1667, 0.4893], ["Ga", 0.5, 0.5, 0.4893], ["Ga", 0.6667, 0.8333, 0.4893], ["Ga", 0.5, 0.0, 0.4893], ["Ga", 0.6667, 0.3333, 0.4893], ["Ga", 0.8333, 0.6667, 0.4893], ["Ga", 0.8333, 0.1667, 0.4893], ["N", 0.1667, 0.6667, 0.4756], ["N", 0.3333, 1.0, 0.4756], ["N", 0.1667, 0.1667, 0.4756], ["N", 0.3333, 0.5, 0.4756], ["N", 0.5, 0.8333, 0.4756], ["N", 0.5, 0.3333, 0.4756], ["N", 0.6667, 0.6667, 0.4756], ["N", 0.8333, 1.0, 0.4756], ["N", 0.6667, 0.1667, 0.4756], ["N", 0.8333, 0.5, 0.4756], ["N", 0.0, 0.8333, 0.4756], ["N", 1.0, 0.3333, 0.4756], ["Ga", 0.1667, 0.6667, 0.4337], ["Ga", 0.3333, 1.0, 0.4337], ["Ga", 0.1667, 0.1667, 0.4337], ["Ga", 0.3333, 0.5, 0.4337], ["Ga", 0.5, 0.8333, 0.4337], ["Ga", 0.5, 0.3333, 0.4337], ["Ga", 0.6667, 0.6667, 0.4337], ["Ga", 0.8333, 1.0, 0.4337], ["Ga", 0.6667, 0.1667, 0.4337], ["Ga", 0.8333, 0.5, 0.4337], ["Ga", 0.0, 0.8333, 0.4337], ["Ga", 1.0, 0.3333, 0.4337], ["N", 0.0, 0.5, 0.42], ["N", 0.1667, 0.8333, 0.42], ["N", 0.0, 0.0, 0.42], ["N", 0.1667, 0.3333, 0.42], ["N", 0.3333, 0.6667, 0.42], ["N", 0.3333, 0.1667, 0.42], ["N", 0.5, 0.5, 0.42], ["N", 0.6667, 0.8333, 0.42], ["N", 0.5, 0.0, 0.42], ["N", 0.6667, 0.3333, 0.42], ["N", 0.8333, 0.6667, 0.42], ["N", 0.8333, 0.1667, 0.42], ["Ga", 0.0, 0.5, 0.3781], ["Ga", 0.1667, 0.8333, 0.3781], ["Ga", 0.0, 0.0, 0.3781], ["Ga", 0.1667, 0.3333, 0.3781], ["Ga", 0.3333, 0.6667, 0.3781], ["Ga", 0.3333, 0.1667, 0.3781], ["Ga", 0.5, 0.5, 0.3781], ["Ga", 0.6667, 0.8333, 0.3781], ["Ga", 0.5, 0.0, 0.3781], ["Ga", 0.6667, 0.3333, 0.3781], ["Ga", 0.8333, 0.6667, 0.3781], ["Ga", 0.8333, 0.1667, 0.3781], ["N", 0.1667, 0.6667, 0.3644], ["N", 0.3333, 1.0, 0.3644], ["N", 0.1667, 0.1667, 0.3644], ["N", 0.3333, 0.5, 0.3644], ["N", 0.5, 0.8333, 0.3644], ["N", 0.5, 0.3333, 0.3644], ["N", 0.6667, 0.6667, 0.3644], ["N", 0.8333, 1.0, 0.3644], ["N", 0.6667, 0.1667, 0.3644], ["N", 0.8333, 0.5, 0.3644], ["N", 0.0, 0.8333, 0.3644], ["N", 1.0, 0.3333, 0.3644], ["H", 0.3333, 1.0, 0.3426], ["H", 0.1667, 0.1667, 0.3426], ["H", 0.3333, 0.5, 0.3426], ["H", 0.5, 0.8333, 0.3426], ["H", 0.6667, 0.6667, 0.3426], ["H", 0.6667, 0.1667, 0.3426], ["H", 0.8333, 0.5, 0.3426], ["H", 0.0, 0.8333, 0.3426], ["H", 1.0, 0.3333, 0.3426], ["Ga", 0.9962, 0.4981, 0.9998], ["Ga", 0.1683, 0.8322, 0.0017], ["Ga", 0.9997, 0.9947, 0.9976], ["Ga", 0.1657, 0.329, 0.0009], ["Ga", 0.3339, 0.6668, 0.0014], ["Ga", 0.3342, 0.1672, 0.9999], ["Ga", 0.5031, 0.5066, 0.0011], ["Ga", 0.6681, 0.84, 0.9969], ["Ga", 0.4952, 0.9939, 0.0021], ["Ga", 0.6638, 0.3322, 0.9989], ["Ga", 0.8304, 0.661, 0.9977], ["Ga", 0.8337, 0.1662, 0.0017], ["N", 0.1643, 0.6627, 0.0137], ["N", 0.3322, 0.0, 0.0144], ["N", 0.1661, 0.1636, 0.0139], ["N", 0.3316, 0.4995, 0.0137], ["N", 0.4988, 0.8312, 0.0146], ["N", 0.5006, 0.336, 0.0137], ["N", 0.671, 0.6722, 0.0133], ["N", 0.8366, 0.0012, 0.014], ["N", 0.6622, 0.1638, 0.0133], ["N", 0.831, 0.4965, 0.0138], ["N", 0.9989, 0.827, 0.013], ["N", 0.0014, 0.3356, 0.0138], ["Ga", 0.166, 0.6657, 0.0556], ["Ga", 0.3332, 0.0006, 0.0559], ["Ga", 0.1659, 0.1654, 0.0552], ["Ga", 0.3332, 0.4998, 0.0556], ["Ga", 0.5011, 0.8331, 0.0558], ["Ga", 0.5004, 0.3338, 0.0552], ["Ga", 0.6684, 0.6686, 0.0547], ["Ga", 0.8339, 0.9993, 0.055], ["Ga", 0.6662, 0.1669, 0.0554], ["Ga", 0.8328, 0.5001, 0.0552], ["Ga", 0.9988, 0.8324, 0.0548], ["Ga", 0.0004, 0.334, 0.0556], ["N", 0.0, 0.5, 0.0693], ["N", 0.1667, 0.8333, 0.0693], ["N", 0.0, 0.0, 0.0693], ["N", 0.1667, 0.3333, 0.0693], ["N", 0.3333, 0.6667, 0.0693], ["N", 0.3333, 0.1667, 0.0693], ["N", 0.5, 0.5, 0.0693], ["N", 0.6667, 0.8333, 0.0693], ["N", 0.5, 0.0, 0.0693], ["N", 0.6667, 0.3333, 0.0693], ["N", 0.8333, 0.6667, 0.0693], ["N", 0.8333, 0.1667, 0.0693], ["Ga", 0.0, 0.5, 0.1112], ["Ga", 0.1667, 0.8333, 0.1112], ["Ga", 0.0, 0.0, 0.1112], ["Ga", 0.1667, 0.3333, 0.1112], ["Ga", 0.3333, 0.6667, 0.1112], ["Ga", 0.3333, 0.1667, 0.1112], ["Ga", 0.5, 0.5, 0.1112], ["Ga", 0.6667, 0.8333, 0.1112], ["Ga", 0.5, 0.0, 0.1112], ["Ga", 0.6667, 0.3333, 0.1112], ["Ga", 0.8333, 0.6667, 0.1112], ["Ga", 0.8333, 0.1667, 0.1112], ["N", 0.1667, 0.6667, 0.1249], ["N", 0.3333, 1.0, 0.1249], ["N", 0.1667, 0.1667, 0.1249], ["N", 0.3333, 0.5, 0.1249], ["N", 0.5, 0.8333, 0.1249], ["N", 0.5, 0.3333, 0.1249], ["N", 0.6667, 0.6667, 0.1249], ["N", 0.8333, 1.0, 0.1249], ["N", 0.6667, 0.1667, 0.1249], ["N", 0.8333, 0.5, 0.1249], ["N", 0.0, 0.8333, 0.1249], ["N", 1.0, 0.3333, 0.1249], ["Ga", 0.1667, 0.6667, 0.1667], ["Ga", 0.3333, 1.0, 0.1667], ["Ga", 0.1667, 0.1667, 0.1667], ["Ga", 0.3333, 0.5, 0.1667], ["Ga", 0.5, 0.8333, 0.1667], ["Ga", 0.5, 0.3333, 0.1667], ["Ga", 0.6667, 0.6667, 0.1667], ["Ga", 0.8333, 1.0, 0.1667], ["Ga", 0.6667, 0.1667, 0.1667], ["Ga", 0.8333, 0.5, 0.1667], ["Ga", 0.0, 0.8333, 0.1667], ["Ga", 1.0, 0.3333, 0.1667], ["N", 0.0, 0.5, 0.1804], ["N", 0.1667, 0.8333, 0.1804], ["N", 0.0, 0.0, 0.1804], ["N", 0.1667, 0.3333, 0.1804], ["N", 0.3333, 0.6667, 0.1804], ["N", 0.3333, 0.1667, 0.1804], ["N", 0.5, 0.5, 0.1804], ["N", 0.6667, 0.8333, 0.1804], ["N", 0.5, 0.0, 0.1804], ["N", 0.6667, 0.3333, 0.1804], ["N", 0.8333, 0.6667, 0.1804], ["N", 0.8333, 0.1667, 0.1804], ["Ga", 0.0, 0.5, 0.2223], ["Ga", 0.1667, 0.8333, 0.2223], ["Ga", 0.0, 0.0, 0.2223], ["Ga", 0.1667, 0.3333, 0.2223], ["Ga", 0.3333, 0.6667, 0.2223], ["Ga", 0.3333, 0.1667, 0.2223], ["Ga", 0.5, 0.5, 0.2223], ["Ga", 0.6667, 0.8333, 0.2223], ["Ga", 0.5, 0.0, 0.2223], ["Ga", 0.6667, 0.3333, 0.2223], ["Ga", 0.8333, 0.6667, 0.2223], ["Ga", 0.8333, 0.1667, 0.2223], ["N", 0.1667, 0.6667, 0.236], ["N", 0.3333, 1.0, 0.236], ["N", 0.1667, 0.1667, 0.236], ["N", 0.3333, 0.5, 0.236], ["N", 0.5, 0.8333, 0.236], ["N", 0.5, 0.3333, 0.236], ["N", 0.6667, 0.6667, 0.236], ["N", 0.8333, 1.0, 0.236], ["N", 0.6667, 0.1667, 0.236], ["N", 0.8333, 0.5, 0.236], ["N", 0.0, 0.8333, 0.236], ["N", 1.0, 0.3333, 0.236], ["H", 0.3333, 1.0, 0.2579], ["H", 0.1667, 0.1667, 0.2579], ["H", 0.3333, 0.5, 0.2579], ["H", 0.5, 0.8333, 0.2579], ["H", 0.6667, 0.6667, 0.2579], ["H", 0.6667, 0.1667, 0.2579], ["H", 0.8333, 0.5, 0.2579], ["H", 0.0, 0.8333, 0.2579], ["H", 1.0, 0.3333, 0.2579], ["N", 0.392, 0.361, 0.842], ["Mg", 0.6009, 0.2035, 0.67], ["O", 0.9224, 0.039, 0.7344], ["Mg", 0.7307, 0.3656, 0.8768], ["O", 0.1871, 0.0166, 0.7348], ["N", 0.1508, 0.2944, 0.872], ["Mg", 0.3248, 0.4952, 0.9423], ["Mg", 0.4347, 0.9019, 0.7677], ["Si", 0.1953, 0.4581, 0.8823], ["O", 0.0586, 0.2478, 0.6938], ["O", 0.5013, 0.522, 0.9617], ["O", 0.1473, 0.3725, 0.8172], ["O", 0.4062, 0.5219, 0.7929], ["Si", 0.109, 0.877, 0.8819], ["N", 0.5843, 0.0333, 0.8057], ["N", 0.5366, 0.0238, 0.6419], ["N", 0.2248, 0.2696, 0.7629], ["O", 0.3715, 0.1128, 0.8176], ["O", 0.5406, 0.0912, 0.7058], ["Mg", 0.4224, 0.6652, 0.6721], ["Si", 0.8001, 0.1253, 0.8886], ["Si", 0.8181, 0.4802, 0.9468], ["O", 0.6109, 0.7941, 0.8189], ["O", 0.12, 0.5469, 0.868], ["Si", 0.6624, 0.9863, 0.6511], ["O", 0.1504, 0.9021, 0.7847], ["O", 0.7099, 0.4502, 0.7273], ["O", 0.0205, 0.4893, 0.7304], ["O", 0.6513, 0.0596, 0.9073], ["O", 0.4909, 0.4893, 0.6396], ["Mg", 0.5092, 0.5419, 0.8868], ["O", 0.6789, 0.9753, 0.6853], ["Mg", 0.9219, 0.2974, 0.7139], ["Mg", 0.6562, 0.8205, 0.8654], ["N", 0.6673, 0.3339, 0.9575], ["N", 0.1371, 0.8211, 0.6457], ["Mg", 0.9869, 0.6873, 0.7897], ["O", 0.0683, 0.7651, 0.9076], ["O", 0.9877, 0.7457, 0.7426], ["N", 0.6717, 0.8573, 0.9578], ["O", 0.8113, 0.4992, 0.7826], ["O", 0.1922, 0.8244, 0.961], ["O", 0.8163, 0.1074, 0.6383], ["Mg", 0.1701, 0.9613, 0.8274], ["O", 0.4712, 0.9711, 0.961], ["O", 0.8498, 0.7316, 0.8093], ["Si", 0.522, 0.1407, 0.8006], ["Mg", 0.9319, 0.4138, 0.7694], ["Mg", 0.3245, 0.2362, 0.887], ["Si", 0.3513, 0.4399, 0.7625], ["Mg", 0.6523, 0.1435, 0.9471], ["N", 0.6018, 0.3076, 0.8145], ["Si", 0.3317, 0.8264, 0.9488], ["O", 0.7298, 0.7421, 0.7556], ["O", 0.8079, 0.2434, 0.8669], ["Mg", 0.3132, 0.7421, 0.8723], ["O", 0.53, 0.331, 0.6795], ["Mg", 0.0167, 0.8167, 0.9446], ["O", 0.3443, 0.1823, 0.9609], ["Mg", 0.6902, 0.5489, 0.7614], ["Mg", 0.561, 0.4686, 0.7084], ["O", 0.4949, 0.4714, 0.7462], ["Si", 0.5466, 0.9461, 0.7088], ["Mg", 0.6337, 0.2404, 0.7362], ["N", 0.0086, 0.9861, 0.9577], ["N", 0.5055, 0.225, 0.8728], ["Mg", 0.5126, 0.5761, 0.8268], ["Si", 0.4243, 0.3421, 0.6579], ["N", 0.8417, 0.5269, 0.843], ["Mg", 0.9062, 0.5675, 0.718], ["Si", 0.2155, 0.301, 0.8387], ["Si", 0.1495, 0.8691, 0.7496], ["O", 0.9653, 0.481, 0.9587], ["Si", 0.5118, 0.8709, 0.8228], ["O", 0.3215, 0.3615, 0.6812], ["Mg", 0.1162, 0.1532, 0.7285], ["O", 0.8143, 0.0179, 0.8655], ["Mg", 0.7758, 0.8459, 0.794], ["Mg", 0.5621, 0.8519, 0.9234], ["Si", 0.9912, 0.835, 0.654], ["N", 0.5761, 0.9007, 0.7407], ["O", 0.1564, 0.0401, 0.8929], ["Mg", 0.0257, 0.4657, 0.8316], ["Si", 0.84, 0.6856, 0.8434], ["O", 0.9858, 0.4613, 0.6362], ["Mg", 0.0149, 0.0674, 0.8696], ["O", 0.3188, 0.5599, 0.7476], ["O", 0.9175, 0.8324, 0.6849], ["Mg", 0.0022, 0.3251, 0.9418], ["N", 0.5027, 0.8802, 0.8582], ["Mg", 0.7835, 0.1307, 0.8257], ["O", 0.6461, 0.8338, 0.6397], ["Mg", 0.217, 0.627, 0.726], ["Si", 0.8557, 0.4248, 0.6585], ["Mg", 0.5516, 0.7033, 0.7376], ["O", 0.8338, 0.1772, 0.9624], ["O", 0.4769, 0.1332, 0.7666], ["O", 0.57, 0.6475, 0.6946], ["O", 0.3991, 0.3893, 0.9137], ["Mg", 0.7755, 0.0511, 0.7562], ["O", 0.2119, 0.5265, 0.6825], ["Si", 0.776, 0.4201, 0.8141], ["Mg", 0.0606, 0.1877, 0.7927], ["O", 0.3321, 0.684, 0.9606], ["Mg", 0.1243, 0.625, 0.6576], ["O", 0.2548, 0.8103, 0.7438], ["O", 0.0791, 0.5718, 0.7944], ["O", 0.0098, 0.9851, 0.6396], ["O", 0.8447, 0.7124, 0.6376], ["Mg", 0.4951, 0.3515, 0.946], ["N", 0.9777, 0.8373, 0.8577], ["O", 0.133, 0.3107, 0.6418], ["O", 0.7134, 0.3655, 0.6388], ["O", 0.8546, 0.3263, 0.8105], ["O", 0.811, 0.2967, 0.6805], ["O", 0.803, 0.2371, 0.7475], ["O", 0.3202, 0.7018, 0.6396], ["Mg", 0.347, 0.8874, 0.6588], ["O", 0.9221, 0.1607, 0.9119], ["O", 0.3638, 0.829, 0.9146], ["O", 0.2442, 0.8923, 0.8636], ["O", 0.1587, 0.4755, 0.9157], ["N", 0.83, 0.637, 0.9563], ["Mg", 0.886, 0.8524, 0.7286], ["O", 0.3564, 0.5733, 0.8728], ["O", 0.3474, 0.2019, 0.6391], ["O", 0.8613, 0.0548, 0.7951], ["Mg", 0.8542, 0.0201, 0.9465], ["Mg", 0.7174, 0.7313, 0.6663], ["O", 0.1653, 0.3271, 0.9608], ["O", 0.8369, 0.4625, 0.9119], ["Mg", 0.2612, 0.5847, 0.7925], ["Mg", 0.4733, 0.0239, 0.8794], ["O", 0.6121, 0.7245, 0.9044], ["Mg", 0.1743, 0.1593, 0.9462], ["Si", 0.1824, 0.3719, 0.6745], ["O", 0.9309, 0.5697, 0.6765], ["Mg", 0.6733, 0.6876, 0.9438], ["Si", 0.4703, 0.2626, 0.84], ["O", 0.1327, 0.1319, 0.8283], ["O", 0.6765, 0.6417, 0.8544], ["Mg", 0.2943, 0.131, 0.7704], ["Mg", 0.9747, 0.1205, 0.6598], ["O", 0.3744, 0.7786, 0.8024], ["Mg", 0.0396, 0.5751, 0.9055], ["O", 0.4049, 0.8163, 0.6924]]}, "definitions": "The barrier for holes is the channel's valence edge less the insulator's, and that for electrons is the insulator's conduction edge less the channel's. By our own rule, the glass's valence edge passes over one filled level for every 20 anions, which in oxides usually puts it 0.2 to 0.7 eV under the highest, and with nitrogen can put it further. Its conduction edge passes over up to as many empty levels that are spread over fewer than ten atoms.", "run_times": ["r²SCAN and HSE06 on the channel's crystal (4 atoms): 11 s on 16 vCPUs (Intel Xeon).", "melt, quench and vibrations of the glass with PET-MAD, 6 runs (131 atoms): 1,173 to 3,138 s each on 4 vCPUs (AMD EPYC, Intel Xeon).", "r²SCAN relaxation of the glass in the DFT code, 6 runs (131 atoms): 105 to 505 s each on 16 vCPUs (AMD EPYC, Intel Xeon).", "levels of the glass in the DFT code, once with HSE06 and twice with dielectric-dependent PBE0, 6 runs (131 atoms): 278 to 562 s each on 16 vCPUs (AMD EPYC, Intel Xeon).", "melt and quench of the insulator on the channel with PET-MAD, 10 runs (314 atoms): 866 to 1,285 s each on 16 vCPUs (AMD EPYC, Intel Xeon).", "r²SCAN relaxation of the stack in the DFT code, 10 runs (404 atoms): 358 to 999 s each on 16 vCPUs (AMD EPYC, Intel Xeon)."]}